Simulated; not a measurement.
{"formula": "LaVI5O16", "space_group": "P2_1/c", "property": "a calculation that gave no result", "of": "relaxed structure and ground state", "method": {"name": "SCAN", "program": "VASP 6.6.1", "in_general": "The crystal is relaxed with density functional theory in VASP, a plane-wave PAW code, using SCAN, a meta-GGA functional, with spin. DFT starts from a learned potential's guess (PET-MAD or PET-OMat) where that lies near the starting structure, and from the starting structure too where the guess goes far. A few collinear magnetic orders are tried wherever a moment survives, and the relaxation keeps the starting symmetry unless such an order lowers it. All this is at 0 K, for perfectly ordered crystals, without zero-point energy, spin–orbit coupling, a Hubbard U or long-range dispersion forces. VASP gives the energies, forces and stresses, and our own optimiser moves the atoms and the cell, with the stress corrected for the finite cutoff."}, "notes": ["Its times may leave out other runs that it had begun."], "structure": {"relaxed_in": null, "starting_structure": "a measured one from the Crystallography Open Database", "before_relaxation": {"space_group": "P2_1/c", "cell": {"a": 7.562, "b": 18.102, "c": 12.624, "beta": 124.26}, "sites": [["La", "4e", 0.0119, 0.2338, 0.2602], ["V", "4e", 0.4961, 0.5013, 0.7682], ["I", "4e", 0.0297, 0.5051, 0.2408], ["I", "4e", 0.1288, 0.6293, 0.5518], ["I", "4e", 0.3129, 0.3264, 0.1024], ["I", "4e", 0.3457, 0.6629, 0.0658], ["I", "4e", 0.4579, 0.1247, 0.0631], ["O", "4e", 0.0091, 0.0928, 0.2105], ["O", "4e", 0.0487, 0.1763, 0.4525], ["O", "4e", 0.0943, 0.0515, 0.8741], ["O", "4e", 0.1725, 0.6612, 0.8931], ["O", "4e", 0.2021, 0.6964, 0.4763], ["O", "4e", 0.2177, 0.6822, 0.6935], ["O", "4e", 0.25, 0.1943, 0.9741], ["O", "4e", 0.267, 0.2214, 0.7094], ["O", "4e", 0.2819, 0.0786, 0.6346], ["O", "4e", 0.3116, 0.5223, 0.3], ["O", "4e", 0.318, 0.5646, 0.0859], ["O", "4e", 0.3306, 0.5186, 0.8061], ["O", "4e", 0.3479, 0.0881, 0.1507], ["O", "4e", 0.3518, 0.6863, 0.3128], ["O", "4e", 0.359, 0.57, 0.6107], ["O", "4e", 0.3959, 0.1667, 0.412]]}}, "notes_on_the_results": {"notes": ["It was stopped before it finished."]}, "run_times": {"this_calculation": ["The learned potential PET-OMat, first guess at the structure, which DFT may not use (92 atoms): 17 s on 4 vCPUs (Intel Xeon).", "VASP, SCAN single point, 6 runs (92 atoms, 4 k-points, light settings): from 35 min (spin-polarised) to 3.3 h on 16 vCPUs, summing to 7.9 h.", "VASP, SCAN single point, 2 runs (92 atoms, 16 k-points, spin-polarised): 2.9 to 3.6 h each on 32 vCPUs (Intel Xeon).", "The learned potential PET-OMat, finite-difference Hessian to precondition DFT's relaxation, 2 runs (92 atoms): 47 s each on 4 vCPUs (AMD EPYC).", "VASP, SCAN relaxation, 2 runs (92 atoms, 4 k-points, spin-polarised): 4.0 h (7 steps) and 5.8 h (8 steps) on 32 vCPUs (AMD EPYC).", "VASP, SCAN single point, out of memory (92 atoms, 16 k-points, spin-polarised): 52 min on 32 vCPUs (Intel Xeon).", "VASP, check of an input that wasn't run, unfinished: 3 s on 32 vCPUs (AMD EPYC).", "VASP, SCAN single point with band energies, unfinished (92 atoms, 16 k-points, spin-polarised): 1.7 h on 32 vCPUs (AMD EPYC).", "Together these used 729 vCPU-hours."]}}